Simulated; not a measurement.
{"formula": "ZnMnF5", "space_group": "C2/c", "property": "shifts of the vibrations at Γ with pressure", "method": {"name": "harmonic modes at Γ, from force constants by displacements in r²SCAN+U, in cells with 2% less and more volume, with the shape and atoms relaxed, in the same magnetic order", "program": "The DFT code, with our own scripts for the modes and their slopes", "known_error": "We haven't tested a magnet's slopes against measurement, but in 14 insulators without moments, half of 62 measured slopes, all under 10 cm⁻¹ per GPa, were met within 0.4."}, "notes": ["A Grüneisen parameter is −d ln ν/d ln V, and a slope is that times the frequency over the bulk modulus, both at zero pressure and 0 K.", "Under 50 cm⁻¹ neither a Grüneisen parameter nor a slope counts as a value, since a small error in the forces can change them much.", "In our tests, two codes' Grüneisen parameters differed by up to 0.15 for lines above 170 cm⁻¹, and mostly by up to 0.4 for those from 90 to 150, and none under 90 was compared. For a line near 90 cm⁻¹ that pressure softens fast, they were −5.9 and −4.4.", "Polar modes are taken at their transverse frequencies.", "The cell's angles change too, so the axes' changes needn't add up to the volume's.", "Wavevectors q are in the reciprocal axes of the conventional cell.", "The remaining notes are on the crystal's structure and ground state.", "In our tests on five chlorides and bromides, the gap in r²SCAN with a U was up to 1.5 eV too narrow. We have tested no fluoride, whose gap may be several eV too narrow.", "r²SCAN+U can choose the wrong magnetic order, or give one to a crystal that really has none."], "caution": "Some of these results are doubtful; see the notes after them.", "values": {"highest_mode_slope_cm-1_per_GPa": 5.9, "highest_mode_gruneisen_parameter": 0.59, "least_gruneisen_parameter_of_modes_from_50_cm-1": -4.2, "modes": [{"frequency_cm-1": 28, "symmetry": "Bg", "allowed_in": "Raman", "gruneisen_parameter": null, "slope_cm-1_per_GPa": null, "kinetic_energy_and_motion": "F 96%"}, {"frequency_cm-1": 63, "symmetry": "Bu", "allowed_in": "infrared", "gruneisen_parameter": 0.6, "slope_cm-1_per_GPa": 0.5, "kinetic_energy_and_motion": "F 63%, Mn 22%, Zn 15%"}, {"frequency_cm-1": 67, "symmetry": "Bg", "allowed_in": "Raman", "gruneisen_parameter": -4.2, "slope_cm-1_per_GPa": -4.3, "kinetic_energy_and_motion": "F 92%"}, {"frequency_cm-1": 85, "symmetry": "Bg", "allowed_in": "Raman", "gruneisen_parameter": 1.1, "slope_cm-1_per_GPa": 1.4, "kinetic_energy_and_motion": "F 52%, Zn 48%"}, {"frequency_cm-1": 92, "symmetry": "Ag", "allowed_in": "Raman", "gruneisen_parameter": 3.7, "slope_cm-1_per_GPa": 5.3, "kinetic_energy_and_motion": "F 99%"}, {"frequency_cm-1": 129, "symmetry": "Au", "allowed_in": "infrared", "gruneisen_parameter": 0.9, "slope_cm-1_per_GPa": 1.9, "kinetic_energy_and_motion": "F 89%"}, {"frequency_cm-1": 134, "symmetry": "Bu", "allowed_in": "infrared", "gruneisen_parameter": 0.4, "slope_cm-1_per_GPa": 0.9, "kinetic_energy_and_motion": "F 56%, Zn 37%"}, {"frequency_cm-1": 138, "symmetry": "Ag", "allowed_in": "Raman", "gruneisen_parameter": -0.3, "slope_cm-1_per_GPa": -0.6, "kinetic_energy_and_motion": "F 93%"}, {"frequency_cm-1": 149, "symmetry": "Au", "allowed_in": "infrared", "gruneisen_parameter": -0.9, "slope_cm-1_per_GPa": -2.1, "kinetic_energy_and_motion": "F 82%"}, {"frequency_cm-1": 150, "symmetry": "Bu", "allowed_in": "infrared", "gruneisen_parameter": -1.3, "slope_cm-1_per_GPa": -3.0, "kinetic_energy_and_motion": "F 89%"}, {"frequency_cm-1": 175, "symmetry": "Ag", "allowed_in": "Raman", "gruneisen_parameter": 0.63, "slope_cm-1_per_GPa": 1.7, "kinetic_energy_and_motion": "Zn 72%, F 28%"}, {"frequency_cm-1": 182, "symmetry": "Au", "allowed_in": "infrared", "gruneisen_parameter": 0.69, "slope_cm-1_per_GPa": 1.9, "kinetic_energy_and_motion": "F 63%, Zn 29%"}, {"frequency_cm-1": 201, "symmetry": "Au", "allowed_in": "infrared", "gruneisen_parameter": 1.03, "slope_cm-1_per_GPa": 3.2, "kinetic_energy_and_motion": "F 69%, Mn 27%"}, {"frequency_cm-1": 201, "symmetry": "Bu", "allowed_in": "infrared", "gruneisen_parameter": 0.47, "slope_cm-1_per_GPa": 1.5, "kinetic_energy_and_motion": "F 47%, Mn 37%, Zn 16%"}, {"frequency_cm-1": 210, "symmetry": "Bg", "allowed_in": "Raman", "gruneisen_parameter": 1.26, "slope_cm-1_per_GPa": 4.2, "kinetic_energy_and_motion": "Zn 82%, F 18%"}, {"frequency_cm-1": 213, "symmetry": "Bu", "allowed_in": "infrared", "gruneisen_parameter": 0.61, "slope_cm-1_per_GPa": 2.0, "kinetic_energy_and_motion": "F 55%, Mn 27%, Zn 18%"}, {"frequency_cm-1": 224, "symmetry": "Ag", "allowed_in": "Raman", "gruneisen_parameter": 1.11, "slope_cm-1_per_GPa": 3.9, "kinetic_energy_and_motion": "F 99%"}, {"frequency_cm-1": 225, "symmetry": "Bg", "allowed_in": "Raman", "gruneisen_parameter": 0.76, "slope_cm-1_per_GPa": 2.7, "kinetic_energy_and_motion": "F 79%, Zn 21%"}, {"frequency_cm-1": 235, "symmetry": "Bu", "allowed_in": "infrared", "gruneisen_parameter": 0.75, "slope_cm-1_per_GPa": 2.8, "kinetic_energy_and_motion": "F 85%"}, {"frequency_cm-1": 248, "symmetry": "Bg", "allowed_in": "Raman", "gruneisen_parameter": 1.27, "slope_cm-1_per_GPa": 4.9, "kinetic_energy_and_motion": "F 73%, Zn 27%"}, {"frequency_cm-1": 266, "symmetry": "Ag", "allowed_in": "Raman", "gruneisen_parameter": 0.58, "slope_cm-1_per_GPa": 2.4, "kinetic_energy_and_motion": "F 97%"}, {"frequency_cm-1": 267, "symmetry": "Au", "allowed_in": "infrared", "gruneisen_parameter": 0.57, "slope_cm-1_per_GPa": 2.4, "kinetic_energy_and_motion": "F 53%, Mn 47%"}, {"frequency_cm-1": 291, "symmetry": "Bg", "allowed_in": "Raman", "gruneisen_parameter": 0.95, "slope_cm-1_per_GPa": 4.3, "kinetic_energy_and_motion": "F 96%"}, {"frequency_cm-1": 293, "symmetry": "Au", "allowed_in": "infrared", "gruneisen_parameter": 1.22, "slope_cm-1_per_GPa": 5.6, "kinetic_energy_and_motion": "F 52%, Mn 46%"}, {"frequency_cm-1": 296, "symmetry": "Bu", "allowed_in": "infrared", "gruneisen_parameter": 1.99, "slope_cm-1_per_GPa": 9.2, "kinetic_energy_and_motion": "F 60%, Mn 35%"}, {"frequency_cm-1": 333, "symmetry": "Bu", "allowed_in": "infrared", "gruneisen_parameter": 1.06, "slope_cm-1_per_GPa": 5.6, "kinetic_energy_and_motion": "Mn 41%, F 34%, Zn 25%"}, {"frequency_cm-1": 335, "symmetry": "Ag", "allowed_in": "Raman", "gruneisen_parameter": 0.52, "slope_cm-1_per_GPa": 2.8, "kinetic_energy_and_motion": "F 91%"}, {"frequency_cm-1": 350, "symmetry": "Au", "allowed_in": "infrared", "gruneisen_parameter": 1.02, "slope_cm-1_per_GPa": 5.6, "kinetic_energy_and_motion": "F 55%, Mn 43%"}, {"frequency_cm-1": 362, "symmetry": "Bg", "allowed_in": "Raman", "gruneisen_parameter": 1.87, "slope_cm-1_per_GPa": 10.6, "kinetic_energy_and_motion": "F 97%; stretches Mn–F"}, {"frequency_cm-1": 365, "symmetry": "Bu", "allowed_in": "infrared", "gruneisen_parameter": 2.59, "slope_cm-1_per_GPa": 14.8, "kinetic_energy_and_motion": "F 87%; stretches Mn–F"}, {"frequency_cm-1": 366, "symmetry": "Au", "allowed_in": "infrared", "gruneisen_parameter": 0.58, "slope_cm-1_per_GPa": 3.3, "kinetic_energy_and_motion": "F 60%, Zn 25%, Mn 15%"}, {"frequency_cm-1": 413, "symmetry": "Ag", "allowed_in": "Raman", "gruneisen_parameter": 0.54, "slope_cm-1_per_GPa": 3.5, "kinetic_energy_and_motion": "F 94%; stretches Mn–F"}, {"frequency_cm-1": 436, "symmetry": "Bg", "allowed_in": "Raman", "gruneisen_parameter": 0.54, "slope_cm-1_per_GPa": 3.7, "kinetic_energy_and_motion": "F 99%; stretches Mn–F"}, {"frequency_cm-1": 540, "symmetry": "Bu", "allowed_in": "infrared", "gruneisen_parameter": 0.41, "slope_cm-1_per_GPa": 3.5, "kinetic_energy_and_motion": "F 66%, Mn 34%; stretches Mn–F"}, {"frequency_cm-1": 543, "symmetry": "Au", "allowed_in": "infrared", "gruneisen_parameter": 0.59, "slope_cm-1_per_GPa": 5.0, "kinetic_energy_and_motion": "F 62%, Mn 38%; stretches Mn–F"}, {"frequency_cm-1": 599, "symmetry": "Bg", "allowed_in": "Raman", "gruneisen_parameter": 0.81, "slope_cm-1_per_GPa": 7.6, "kinetic_energy_and_motion": "F 97%; stretches Mn–F"}, {"frequency_cm-1": 600, "symmetry": "Bu", "allowed_in": "infrared", "gruneisen_parameter": 0.89, "slope_cm-1_per_GPa": 8.4, "kinetic_energy_and_motion": "F 69%, Mn 30%; stretches Mn–F"}, {"frequency_cm-1": 608, "symmetry": "Ag", "allowed_in": "Raman", "gruneisen_parameter": 0.56, "slope_cm-1_per_GPa": 5.3, "kinetic_energy_and_motion": "F 100%; stretches Mn–F"}, {"frequency_cm-1": 640, "symmetry": "Au", "allowed_in": "infrared", "gruneisen_parameter": 0.59, "slope_cm-1_per_GPa": 5.9, "kinetic_energy_and_motion": "F 72%, Mn 28%; stretches Mn–F"}], "bulk_modulus_GPa": 64, "percent_change_of_axes_for_1_percent_of_volume": {"a": 0.29, "b": 0.24, "c": 0.45}}, "structure": {"cell": {"a": 8.632, "b": 5.965, "c": 7.848, "beta": 118.87}, "sites": [["Zn", "4e", 0, 0.4747, 0.25], ["Mn", "4a", 0, 0, 0], ["F", "4e", 0, 0.1435, 0.25], ["F", "8f", 0.0309, 0.2984, 0.9492], ["F", "8f", 0.2409, 0.0387, 0.642]], "relaxed_in": "r²SCAN+U (U = 1.7 eV on Mn)", "starting_structure": "a calculated one from the Materials Project"}, "ground_state": {"method": "r²SCAN+U", "program": "dft", "energy_above_hull_meV_per_atom": 34, "magnetic_order": "antiferromagnetic"}, "notes_on_the_results": {"notes": ["The line at 28 cm⁻¹ moves too unevenly on the two sides to have a single slope. Squeezing and stretching give Grüneisen parameters of −3.43 and −13.00. Any other figure for such a line is the mean of the two sides', and counts as no value.", "Its harmonic spectrum, by frozen waves, has a mode of 17i cm⁻¹ at q = (0, 1/2, 0), so the crystal may distort at 0 K, and all of this is for the undistorted structure."]}, "run_times": {"this_property": ["r²SCAN+U relaxation in a fixed cell, 9 runs (28 atoms, 120 k-points, spin-polarised): from 30 s (4 steps) to 51 s (5 steps) on 16 vCPUs (AMD EPYC), summing to 6.1 min.", "r²SCAN+U finite-difference Γ-point phonons with their ground state, 3 runs (28 atoms, 48 k-points, spin-polarised): 8.6 to 11 min each on 16 vCPUs (Intel Xeon), summing to 29 min.", "Together these used 9.3 vCPU-hours."]}}